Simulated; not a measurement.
{"material": "amorphous SiO₂/largely crystalline HfO₂ with an oxide layer of 50% C and 50% Sr", "family": "dipole layers between amorphous silica and largely crystalline hafnia", "design": {"dopant": "C", "codopant": "Sr", "share": 50}, "added_cations_1e14_per_cm2": {"C": 3.63, "Sr": 3.63}, "method": "Learned potentials made this structure. NEP89 quenched the two films, and PET-MAD relaxed them, and then, with every mass set to 25 u, melted the middle of the stack at 5000 K, held it at 3200 K for 4.5 ps, cooled it to 1400 K in 9 ps and then to 100 K, and relaxed it. r²SCAN at 500 eV (PAW, Γ point, dipole correction) then relaxed it for up to 12 steps, towards 0.12 eV/Å. Atoms tagged 0 stayed where the potentials put them, and those tagged 2 moved as one body. The undoped stacks' and crystalline oxides' values were calculated beforehand in the DFT code, with the same PAW files. A threshold shift is the vacuum step of a blank, which is the same stack with a layer of HfO₂, less this stack's. In trials with C alone, no chain of bonds joined the silica to the hafnia in 12 of 16 cells. The shift of such a cell is that of two separate faces with the oxide between them, and not of a bonded gate stack. About half of the carbon was free CO₂.", "check_against_measurements": "This method missed its check: for six elements, differences between mean shifts were 0.32 V off, where 0.25 was allowed and predicting no change gives 0.44. That supports a large change's direction, and not its size. The other quantities are unchecked. No measured shift was compared for C. Measured with Sr alone, in other stacks: the most negative of five caps of unknown dose (Kirsch et al., Applied Physics Letters, 2008), whose shifts were 0.25 to 0.6 V in size (Sivasubramani et al., VLSI Symposium 2007).", "limits": "There is no silicon channel, gate metal or fixed charge, and the layer was put at the interface by hand. The potentials have no explicit long-range electrostatics. PET-MAD's energies favour large dipoles more than r²SCAN's do, so it probably exaggerates differences between layers. The slab's free faces can set its gap. The melt's height is fixed by an assumed volume for each oxide, which the added thickness mostly repeats.", "note": "This is one small glass. Its step scatters from glass to glass by 0.6 to 1.2 V, depending on the layer, so only the mean of many is a prediction. A state's shares are as the DFT code divides it among the atoms, and another division would give other shares.", "zero_of_the_shifts": "The blank only adds HfO₂ to HfO₂, which should shift nothing, yet its vacuum step lies 0.26 ± 0.05 V from that of the stack with no layer, for an unknown cause. So the zero of these shifts is unsure by about that much, and those from the blank were mostly more negative than the measured ones.", "threshold_shift_of_all_cells_V": {"mean": -0.908, "standard_error": 0.102, "cells": 125, "mean_from_the_stack_with_no_layer": -0.639}, "r2SCAN": {"vacuum_step_hafnia_less_silica_eV": -2.864, "slab_gap_eV": 2.094, "highest_filled_state_shares": {"O": 0.92, "Si": 0.04, "Hf": 0.0, "Sr": 0.04, "C": 0.0}, "lowest_empty_state_shares": {"O": 0.43, "Si": 0.0, "Hf": 0.55, "Sr": 0.0, "C": 0.01}, "threshold_shift_V": 1.888, "largest_force_left_eV_per_angstrom": 0.448, "dopants": {"C": {"effective_coordination_number": 2.69, "oxygen_bond_angstrom": 1.251, "share_of_its_oxygens_on_Si": 0.09, "share_of_its_oxygens_on_Hf": 0.45}, "Sr": {"effective_coordination_number": 5.62, "oxygen_bond_angstrom": 2.535, "share_of_its_oxygens_on_Si": 0.61, "share_of_its_oxygens_on_Hf": 0.28}}, "Si_O_Si_bridges": 44, "oxygens_on_one_Si": 9, "O_O_bonds": 0}, "structure_from_the_learned_potentials": {"cell_angstrom": [10.5, 10.5, 30.0], "elements": "O O O O O O Si O Si Si Si O O O O O Si Si Si O O O O O O Si Si Si O O O Si O O O O Si O O O O Si O O O O Si Si O O Si Si O O Si O O O O O Si Si Si Si O O O Si O O O Si O O Hf O O Hf O Hf O O O Hf O Hf O O O O Hf O Hf Hf Hf Hf O O O O O O Hf O O O Hf O Hf O O O O Hf O O Hf Hf O O O Hf O O Hf O Hf O O O Hf Hf O O O Hf Hf O O O O Hf O O Sr O O O O C O C O C Sr O C O O O Sr O Sr O", "tags": "10111001101101000101001001100010000101111001000010001111001111100101010121112212222122111221211121121122211112112222121221122112211122122111222111111111111111111111", "positions_angstrom": [[7.768, 2.68, 9.897], [5.072, 6.774, 6.603], [5.558, 6.086, 10.092], [9.318, 4.076, 16.082], [1.355, 8.294, 12.107], [7.881, 7.636, 6.266], [1.552, 8.604, 6.608], [6.097, 8.558, 10.882], [4.021, 5.608, 9.966], [4.148, 9.952, 6.441], [8.382, 0.27, 11.991], [3.082, 6.511, 10.957], [2.979, 3.093, 6.51], [3.526, 2.349, 12.432], [3.766, 5.393, 8.333], [9.77, 1.144, 8.698], [4.413, 2.364, 6.742], [7.565, 3.051, 11.473], [8.202, 1.289, 9.102], [4.266, 4.751, 13.202], [1.189, 4.68, 8.092], [5.832, 3.13, 6.434], [1.893, 0.302, 12.267], [2.469, 7.542, 7.473], [9.342, 5.638, 5.545], [1.465, 6.705, 11.566], [3.46, 0.776, 12.006], [9.357, 4.074, 5.992], [6.7, 7.83, 8.458], [0.802, 9.751, 7.472], [0.951, 6.692, 9.984], [0.252, 5.694, 8.953], [4.373, 0.968, 5.894], [9.897, 6.681, 7.953], [2.63, 5.498, 6.01], [8.025, 6.761, 10.556], [3.447, 0.871, 8.895], [7.345, 2.278, 16.662], [0.785, 9.807, 10.0], [8.235, 4.474, 11.931], [10.214, 6.197, 12.067], [7.42, 2.819, 6.714], [1.883, 1.278, 8.712], [1.86, 5.9, 13.062], [0.444, 3.66, 5.904], [4.423, 2.023, 8.33], [1.805, 4.212, 6.635], [0.62, 0.262, 8.711], [6.006, 3.154, 11.906], [3.784, 10.035, 8.034], [9.432, 7.019, 6.413], [6.34, 7.835, 6.88], [4.314, 10.401, 13.005], [9.734, 4.823, 9.855], [6.582, 7.367, 10.01], [3.931, 4.111, 10.599], [8.34, 2.939, 5.306], [7.462, 1.465, 7.647], [3.924, 7.349, 13.945], [3.79, 0.613, 10.44], [4.46, 3.616, 12.036], [9.034, 5.624, 11.083], [3.307, 5.896, 13.873], [3.541, 6.37, 7.058], [8.438, 3.956, 7.39], [7.993, 0.194, 10.34], [2.795, 9.296, 5.736], [8.842, 3.015, 17.113], [5.598, 9.187, 6.316], [9.909, 10.211, 12.14], [0.24, 7.899, 5.869], [0.835, 9.756, 11.594], [7.841, 3.037, 22.676], [9.567, 9.789, 18.288], [2.585, 6.448, 20.583], [1.496, 7.484, 19.203], [7.84, 10.038, 22.677], [4.002, 1.283, 23.173], [9.086, 1.478, 20.692], [1.337, 6.532, 24.268], [7.885, 1.285, 24.634], [10.369, 6.534, 22.875], [10.368, 3.034, 22.877], [7.829, 3.091, 20.589], [2.632, 4.783, 24.645], [1.337, 3.032, 24.269], [3.56, 3.311, 18.961], [5.938, 3.832, 17.445], [6.031, 2.477, 19.782], [7.884, 4.785, 24.632], [6.592, 3.032, 24.263], [3.628, 8.219, 20.931], [9.254, 4.783, 23.161], [2.265, 3.12, 20.504], [5.217, 4.644, 19.366], [10.146, 8.313, 19.404], [0.191, 1.283, 24.689], [0.496, 2.954, 19.548], [1.356, 7.87, 16.164], [5.445, 1.282, 24.694], [6.565, 4.773, 20.819], [6.233, 8.914, 17.6], [1.338, 10.032, 24.269], [0.19, 4.784, 24.691], [2.591, 6.536, 22.687], [3.803, 4.773, 21.004], [10.277, 4.848, 19.159], [9.077, 4.737, 20.983], [4.436, 1.48, 19.077], [10.367, 10.032, 22.878], [1.089, 5.264, 17.696], [3.681, 1.376, 21.072], [5.115, 10.033, 22.882], [6.591, 6.532, 24.262], [2.632, 1.286, 24.646], [5.444, 8.282, 24.694], [5.158, 8.041, 19.195], [9.255, 1.283, 23.161], [0.708, 9.852, 20.331], [2.59, 3.037, 22.686], [7.842, 6.536, 22.676], [7.662, 6.581, 20.53], [3.763, 6.246, 18.864], [2.632, 8.285, 24.643], [4.004, 8.282, 23.172], [9.139, 8.059, 21.057], [2.466, 6.47, 17.137], [5.444, 4.782, 24.694], [7.884, 8.284, 24.631], [4.214, 9.983, 19.176], [2.654, 10.071, 20.582], [10.403, 0.977, 19.181], [0.19, 8.281, 24.691], [5.116, 3.032, 22.882], [8.572, 3.646, 18.637], [6.592, 10.031, 24.263], [9.255, 8.282, 23.161], [9.139, 6.554, 18.993], [2.106, 1.142, 19.283], [3.146, 1.453, 15.313], [5.116, 6.532, 22.88], [4.002, 4.782, 23.173], [2.59, 10.039, 22.687], [1.248, 4.986, 20.611], [5.827, 8.566, 13.074], [4.261, 8.1, 17.015], [7.663, 10.076, 13.246], [6.44, 8.163, 20.602], [5.105, 2.546, 14.738], [6.175, 2.644, 17.121], [0.278, 9.628, 15.368], [0.209, 8.423, 15.727], [5.335, 1.677, 17.243], [4.124, 1.996, 14.983], [10.274, 5.488, 14.454], [6.269, 6.313, 18.885], [5.334, 8.78, 16.661], [8.332, 1.89, 12.31], [9.67, 7.712, 15.666], [2.87, 5.514, 15.456], [8.316, 10.18, 15.761], [9.709, 1.678, 17.355], [2.718, 9.376, 14.424], [5.503, 9.303, 15.546]]}, "structure_after_r2SCAN": {"cell_angstrom": [10.5, 10.5, 30.0], "elements": "O O O O O O Si O Si Si Si O O O O O Si Si Si O O O O O O Si Si Si O O O Si O O O O Si O O O O Si O O O O Si Si O O Si Si O O Si O O O O O Si Si Si Si O O O Si O O O Si O O Hf O O Hf O Hf O O O Hf O Hf O O O O Hf O Hf Hf Hf Hf O O O O O O Hf O O O Hf O Hf O O O O Hf O O Hf Hf O O O Hf O O Hf O Hf O O O Hf Hf O O O Hf Hf O O O O Hf O O Sr O O O O C O C O C Sr O C O O O Sr O Sr O", "tags": "10111001101101000101001001100010000101111001000010001111001111100101010121112212222122111221211121121122211112112222121221122112211122122111222111111111111111111111", "positions_angstrom": [[7.802, 2.672, 9.909], [5.072, 6.774, 6.603], [5.578, 6.083, 10.102], [9.69, 3.644, 16.294], [1.375, 8.244, 12.093], [7.881, 7.636, 6.266], [1.552, 8.604, 6.608], [6.135, 8.59, 10.822], [4.056, 5.581, 9.94], [4.148, 9.952, 6.441], [8.332, 0.168, 11.949], [3.099, 6.463, 10.929], [2.979, 3.093, 6.51], [3.449, 2.347, 12.346], [3.766, 5.393, 8.333], [9.77, 1.144, 8.698], [4.413, 2.364, 6.742], [7.595, 2.967, 11.488], [8.202, 1.289, 9.102], [4.394, 4.711, 13.04], [1.189, 4.68, 8.092], [5.832, 3.13, 6.434], [1.794, 0.291, 12.234], [2.469, 7.542, 7.473], [9.342, 5.638, 5.545], [1.475, 6.657, 11.526], [3.365, 0.76, 11.981], [9.357, 4.074, 5.992], [6.7, 7.83, 8.458], [0.802, 9.751, 7.472], [0.953, 6.695, 9.972], [0.252, 5.694, 8.953], [4.373, 0.968, 5.894], [9.897, 6.681, 7.953], [2.63, 5.498, 6.01], [8.013, 6.721, 10.592], [3.447, 0.871, 8.895], [7.393, 1.99, 16.024], [0.757, 9.782, 9.986], [8.27, 4.396, 11.956], [10.21, 6.15, 12.066], [7.42, 2.819, 6.714], [1.883, 1.278, 8.712], [1.865, 5.727, 12.928], [0.444, 3.66, 5.904], [4.423, 2.023, 8.33], [1.805, 4.212, 6.635], [0.62, 0.262, 8.711], [6.028, 2.988, 11.905], [3.784, 10.035, 8.034], [9.432, 7.019, 6.413], [6.34, 7.835, 6.88], [4.183, 10.404, 13.03], [9.743, 4.81, 9.857], [6.598, 7.36, 9.997], [4.015, 4.053, 10.502], [8.34, 2.939, 5.306], [7.462, 1.465, 7.647], [3.826, 7.211, 13.925], [3.765, 0.565, 10.44], [4.498, 3.521, 11.933], [9.027, 5.584, 11.087], [3.326, 5.727, 13.704], [3.541, 6.37, 7.058], [8.438, 3.956, 7.39], [7.967, 0.17, 10.308], [2.795, 9.296, 5.736], [8.836, 2.411, 16.791], [5.598, 9.187, 6.316], [9.833, 10.04, 12.134], [0.24, 7.899, 5.869], [0.782, 9.689, 11.571], [7.861, 2.381, 22.231], [9.534, 9.162, 17.916], [2.595, 5.819, 20.152], [1.735, 7.268, 18.947], [7.86, 9.382, 22.231], [4.022, 0.628, 22.728], [9.108, 0.866, 20.293], [1.356, 5.876, 23.823], [7.904, 0.63, 24.188], [10.388, 5.878, 22.429], [10.388, 2.378, 22.431], [7.803, 2.456, 20.192], [2.651, 4.127, 24.199], [1.357, 2.376, 23.824], [3.562, 2.672, 18.515], [5.94, 3.308, 17.057], [5.987, 1.868, 19.426], [7.904, 4.129, 24.186], [6.611, 2.376, 23.818], [3.767, 7.569, 20.563], [9.274, 4.128, 22.715], [2.262, 2.505, 20.032], [5.225, 4.034, 18.966], [10.214, 7.71, 18.982], [0.21, 0.627, 24.244], [0.521, 2.326, 19.001], [1.302, 7.503, 15.931], [5.464, 0.626, 24.249], [6.565, 4.156, 20.423], [6.284, 8.309, 17.18], [1.357, 9.376, 23.824], [0.21, 4.128, 24.245], [2.61, 5.88, 22.242], [3.793, 4.119, 20.578], [10.246, 4.186, 18.508], [9.095, 4.09, 20.508], [4.458, 0.846, 18.646], [10.387, 9.377, 22.432], [1.196, 5.032, 17.441], [3.645, 0.714, 20.612], [5.135, 9.377, 22.436], [6.611, 5.876, 23.817], [2.651, 0.63, 24.2], [5.464, 7.626, 24.249], [5.243, 7.432, 18.87], [9.274, 0.627, 22.716], [0.63, 9.334, 19.971], [2.609, 2.382, 22.24], [7.862, 5.881, 22.23], [7.742, 5.916, 20.086], [3.833, 5.671, 18.506], [2.652, 7.629, 24.197], [4.023, 7.627, 22.726], [9.228, 7.399, 20.626], [2.584, 6.166, 16.793], [5.464, 4.127, 24.248], [7.903, 7.628, 24.185], [4.276, 9.358, 18.775], [2.619, 9.356, 20.087], [10.392, 0.356, 18.775], [0.21, 7.626, 24.246], [5.135, 2.377, 22.436], [8.427, 2.932, 18.289], [6.611, 9.376, 23.818], [9.275, 7.627, 22.715], [9.214, 5.948, 18.552], [2.114, 0.45, 18.788], [2.844, 1.286, 15.351], [5.135, 5.876, 22.434], [4.022, 4.126, 22.727], [2.609, 9.383, 22.241], [1.255, 4.384, 20.038], [5.645, 8.532, 12.943], [4.217, 7.651, 16.766], [7.551, 9.969, 13.166], [6.584, 7.553, 20.2], [4.716, 2.505, 14.72], [6.245, 2.161, 16.67], [0.165, 9.223, 15.144], [0.145, 8.006, 15.464], [5.567, 1.106, 16.874], [3.782, 1.891, 14.994], [10.362, 5.042, 14.271], [6.323, 5.697, 18.495], [5.238, 8.395, 16.393], [8.368, 1.793, 12.31], [9.645, 7.244, 15.357], [2.892, 5.107, 15.196], [8.231, 9.729, 15.56], [9.572, 1.001, 16.918], [2.586, 9.234, 14.332], [5.194, 9.161, 15.417]]}, "run_times": ["melt and quench of 2 cells with the learned potential PET-MAD, 64 runs (164 atoms): 3,120 to 6,365 s each on 4 vCPUs (AMD EPYC, Intel Xeon).", "r²SCAN relaxation, 126 runs (164 atoms): 110 to 1,113 s each on 16 vCPUs (AMD EPYC, Intel Xeon).", "HSE06 single point, 4 runs (164 atoms): 417 to 576 s each on 16 vCPUs (AMD EPYC)."]}